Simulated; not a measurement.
{"formula": "LuVO3", "space_group": "Pnma", "property": "relaxed structure and formation energy", "method": {"name": "r²SCAN+U (U = 1 eV on V)", "program": "dft", "known_error": "On oxides and halides with a U in our tests, it missed measured formation enthalpies by 0.03 eV per atom and volumes by 1% on average. Its competing phases and elements may have used one too. Put on one zero, their energies agreed within 0.13 meV per atom in nine of ten, but about one magnetic run in fifty ended in another state."}, "notes": ["A learned potential took the relaxation's first steps, and DFT finished it. No distortion of lower symmetry was looked for, except any that an order of spins or orbitals brings, so the crystal may be unstable against one.", "The hull is built from a list of measured and predicted phases of these elements, in the same method. Most of those were relaxed by a learned potential and then loosely by DFT, which in a few left the potential's cell as it was.", "The energies of the metals with a U, and of O₂, F₂ and Cl₂, each have a shift that is fitted to measured formation enthalpies.", "A label such as O1 counts that element's sites, in the structure's order.", "The formation energy is relative to hcp Lu (ferromagnetic in r²SCAN, unlike the real metal; the moments lower that metal by about 25 meV per Lu atom), V's fitted energy and O₂'s fitted energy.", "Our list of phases has no other structure of this formula, so none was compared.", "In our tests on oxides, the gap in r²SCAN with a U missed measured ones by 0.5 eV on average, and was about as often too wide as too narrow.", "r²SCAN+U can choose the wrong magnetic order, or give one to a crystal that really has none."], "caution": "Some of these results are doubtful; see the notes after them.", "values": {"formation_energy_eV_per_atom": -3.254, "energy_above_hull_meV_per_atom": 0, "band_gap_eV": 1.03, "gap_is_direct": false, "least_direct_gap_eV": 1.05, "density_g_per_cm3": 8.31, "volume_Å3_per_atom": 10.95, "magnetic_order": "ferromagnetic", "kind_of_order_is_decided_in_this_method": true, "net_moment_μB_per_formula_unit": 2.0, "dimensions_of_bonding": 3, "is_polar": false, "nearest_neighbours_Å": {"V–O": 1.97, "Lu–O": 2.18}, "neighbours": {"Lu": "8 O at 2.18 to 2.66 Å [1 more O at 3.21 Å]", "V": "6 O (2 at 1.97, 2 at 2.00 and 2 at 2.08 Å) [VO₆ octahedron, angles 86 to 94°]", "O1": "2 V at 2.00 Å and 2 Lu at 2.18 and 2.25 Å", "O2": "2 V at 1.97 and 2.08 Å and 3 Lu (1 at 2.22, 1 at 2.46 and 1 at 2.66 Å)"}, "shortest_distances_of_other_pairs_Å": {"Lu–V": 3.05, "Lu–Lu": 3.68, "V–V": 3.74}, "lowest_mixture_of_other_formulas": [{"formula": "Lu2O3", "space_group": "Ia-3", "share_of_atoms": 0.5, "formation_energy_eV_per_atom": -3.949, "structure_is_from": "the Materials Project"}, {"formula": "V2O3", "space_group": "C2/c", "share_of_atoms": 0.5, "formation_energy_eV_per_atom": -2.517, "structure_is_from": "the Materials Project"}], "energy_above_that_mixture_meV_per_atom": -21}, "structure": {"cell": {"a": 5.634, "b": 7.479, "c": 5.195}, "sites": [["Lu", "4c", 0.0737, 0.25, 0.4784], ["V", "4a", 0, 0, 0], ["O", "4c", 0.4494, 0.25, 0.6252], ["O", "8d", 0.1864, 0.5617, 0.6912]], "relaxed_in": "r²SCAN+U (U = 1 eV on V)", "before_relaxation": {"source": "a calculated one from the Materials Project", "space_group": "Pnma", "cell": {"a": 5.659, "b": 7.593, "c": 5.242}, "sites": [["Lu", "4c", 0.0713, 0.25, 0.4771], ["V", "4a", 0, 0, 0], ["O", "4c", 0.4455, 0.25, 0.6296], ["O", "8d", 0.1861, 0.5652, 0.6903]]}}, "measured": ["The measured magnetic order is antiferromagnetic, in a G-type pattern, by spherical neutron polarimetry, on a single crystal, at low temperature (Skoulatos et al., arXiv:1503.07081, 2015).", "The measured Néel temperature is 109 K, by magnetometry and heat capacity, on a single crystal (Tung et al., Journal of Science: Advanced Materials and Devices, 2016).", "A real order can be non-collinear, or repeat over a longer distance than any of the few arrangements that are calculated."], "notes_on_the_results": {"notes": ["Through its 8 O, Lu shares faces with 2 V, edges with 4 Lu and 4 V, and corners with 6 Lu and 2 V. Through its 6 O, V shares faces with 2 Lu, edges with 4 Lu, and corners with 2 Lu and 6 V (V–O–V 138 to 142°).", "The relaxed crystal is itself among the listed phases, one from the Materials Project, and the Materials Project or the COD lists a sample in its space group.", "Occupations of the d shells' natural orbitals, out of 1 for each spin, with U = 1 eV on V: V, majority 0.99, 0.96, 0.29, 0.22, 0.17 and minority 0.23, 0.19, 0.11, 0.08, 0.07.", "The electrons with a U may settle in several states, and this is the lowest that a search found in this cell.", "The band gap is indirect, from a point near k = (0.23, 0, 0) to a point near k = (0.37, 0, 0). At their nearest, the two edges' k-points lie 0.15 Å⁻¹ apart. Both edges of the gap belong to the majority spin. The least direct gap within one spin lies at a point near k = (0.27, 0, 0). Here k is in the reciprocal axes of the conventional cell."]}, "run_times": {"relaxation_and_ground_state": ["r²SCAN+U single point, 14 runs (20 atoms): from 8 s (24 k-points, spin-polarised, light settings) to 52 s (180 k-points, spin-polarised) on 4 vCPUs, summing to 6.1 min.", "r²SCAN+U single point, 17 runs (spin-polarised): from 15 s (20 atoms, 54 k-points, light settings) to 63 s (40 atoms, 96 k-points) on 16 vCPUs (AMD EPYC), summing to 8.3 min.", "r²SCAN+U search for the lowest filling of the orbitals, 2 runs (20 atoms, 18 k-points, spin-polarised, light settings): 2.2 to 14 min each on 4 vCPUs (Intel Xeon).", "r²SCAN+U relaxation (20 atoms, 90 k-points, spin-polarised, 9 steps): 2.0 min on 4 vCPUs (AMD EPYC 9R45).", "r²SCAN+U relaxation, 2 runs (spin-polarised, 4 steps): 45 s (20 atoms, 192 k-points) and 65 s (40 atoms, 3×3×3 k-mesh) on 16 vCPUs (AMD EPYC).", "r²SCAN+U single point with band energies, 3 runs (20 atoms, 192 k-points, spin-polarised): from 30 s (bands at 7 k-points) to 2.5 min (bands at 74 k-points) on 4 vCPUs, summing to 4.3 min.", "Together these used 4.6 vCPU-hours."]}}